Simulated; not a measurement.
{"formula": "BP", "space_group": "F-43m", "property": "a dopant's or impurity's charge states, levels and formation energy", "of": {"defect": "interstitial Ag"}, "series": ["Guests between the atoms in BP (F-43m)", "Ag between the atoms in different crystals"], "results": {"r²SCAN": {"method": {"name": "r²SCAN supercell at one k-point, searched from several starting structures in PBEsol, corrected for its size, and set against HSE06's band edges, with the energies of the states that are stable or nearly so from a larger supercell of 128 atoms at four k-points", "program": "VASP 6.6.1 for the supercells and the alignment of the band edges, and our DFT code for the host's permittivities, gap in HSE06 and competing phases, with our own scripts for the search, the relaxations and the size correction", "known_error": "As it's run here, against 10 measured levels of interstitials (all in Si or Ge), this method was 0.08 eV off on average, or 7% of the gap (18% at worst), where guessing mid-gap is 27% off. Any that it didn't find in the gap (2) count as at its edge. That passed our mark. As it's run here, against 33 measured levels of 4d and 5d metals on a site (21 in Si or Ge), this method was 0.18 eV off on average, or 14% of the gap (35% at worst), and mostly too high, where guessing mid-gap is 26% off. Any that it didn't find in the gap (5) count as at its edge. That passed our mark. The tests of the method as it's run here weren't blind: the calculation, and our rules for which values count, were refined after results on those cases had been seen, though nothing was fitted to them. Formation energies were checked only for 8 interstitial 3d metals in Si, and were 0.43 eV (16%) from measured ones on average, and mostly too low.", "formation_energies": "They are VASP's, all lowered by 0.02 eV, which is our DFT code's difference from it on single points at a charge of +1, each with its own elements. That is because VASP's PAW files here are lighter."}, "values": {"host_band_gap_in_HSE06_eV": 1.96, "stable_charges": [1, 0], "transition_levels": [{"charges": "+1/0", "rests_on": "a hydrogen-like model with r²SCAN's band mass", "above_valence_band_eV": 1.91, "below_conduction_band_eV": 0.06, "kind": "shallow donor"}], "formation_energy_with_fermi_level_at_valence_band_top_eV": {"+1": 7.05, "0": 8.95}, "formation_energy_with_fermi_level_in_mid_gap_eV": 8.03, "growth_for_these_energies": {"favours_the_defect": "most", "chemical_potentials_from_elements_at_0_K_eV": {"Ag": 0.0}, "in_equilibrium_with": ["elemental Ag"]}}, "bader_charges": {"method": "Bader's partition of r²SCAN's density in our DFT code, on VASP's structures and spins, in units of e. They are usually much smaller than formal charges.", "by_the_cell's_charge": {"+1": {"guest": 0.23, "nearest_neighbours": [{"element": "B", "count": 4, "mean_charge": 0.43, "in_the_perfect_crystal": 0.67}, {"element": "P", "count": 6, "mean_charge": -0.69, "in_the_perfect_crystal": -0.67}]}}}, "second_code": {"method": "Our DFT code repeated the stable states in r²SCAN as single points on VASP's structures and spins, with its own PAW files and its own energies of the elements. It then searched each for a lower electronic state, with the spin free and the atoms held. The structures, the band edges, any change in a larger supercell and any hydrogen-like estimate are taken from the first calculation, so those aren't checked.", "formation_energy_from_the_elements_in_mid_gap": {"VASP_eV": 8.05, "dft_eV": 8.03, "difference_as_percent": -0.2}, "search_by_charge": {"+1": "It found no state more than 0.05 eV lower."}}}, "HSE06": {"method": {"name": "HSE06 supercell at one k-point, with the atoms relaxed from where r²SCAN left them after a search in PBEsol, and corrected for its size, with r²SCAN's changes of energy in a larger supercell of 128 atoms at four k-points", "program": "Our DFT code, after the semilocal runs in VASP 6.6.1, with our own scripts for the search, the relaxations and the size correction", "known_error": "As it's run here, against 9 measured levels of interstitials (all in Si or Ge), this method was 0.13 eV off on average, or 12% of the gap (28% at worst), where guessing mid-gap is 26% off. Any that it didn't find in the gap (2) count as at its edge. That missed our pass mark, since it lacked over a fifth of the levels. It gave no value for 1 more. As it's run here, against 33 measured levels of 4d and 5d metals on a site (21 in Si or Ge), this method was 0.12 eV off on average, or 10% of the gap (32% at worst), and mostly too high, where guessing mid-gap is 26% off. Any that it didn't find in the gap (6) count as at its edge. That passed our mark. The tests of the method as it's run here weren't blind: the calculation, and our rules for which values count, were refined after results on those cases had been seen, though nothing was fitted to them."}, "values": {"host_band_gap_eV": 1.96, "stable_charges": [1, 0], "transition_levels": [{"charges": "+1/0", "rests_on": "a hydrogen-like model with r²SCAN's band mass", "above_valence_band_eV": 1.91, "below_conduction_band_eV": 0.06, "kind": "shallow donor"}]}}, "DD-RSH-CAM": {"method": {"name": "DD-RSH-CAM supercell at one k-point, with the atoms relaxed from where r²SCAN left them after a search in PBEsol, and corrected for its size, with r²SCAN's changes of energy in a larger supercell of 128 atoms at four k-points", "program": "Our DFT code, after the semilocal runs in VASP 6.6.1, with our own scripts for the search, the relaxations and the size correction", "known_error": "As it's run here, against 9 measured levels of interstitials (all in Si or Ge), this method was 0.23 eV off on average, or 20% of the gap (54% at worst), and mostly too high, where guessing mid-gap is 26% off. Any that it didn't find in the gap (2) count as at its edge. That missed our pass mark, since it lacked over a fifth of the levels. It gave no value for 1 more. As it's run here, against 31 measured levels of 4d and 5d metals on a site (21 in Si or Ge), this method was 0.17 eV off on average, or 13% of the gap (32% at worst), and mostly too high, where guessing mid-gap is 25% off. Any that it didn't find in the gap (6) count as at its edge. That passed our mark. It gave no value for 2 more. The tests of the method as it's run here weren't blind: the calculation, and our rules for which values count, were refined after results on those cases had been seen, though nothing was fitted to them."}, "values": {"host_band_gap_eV": 1.95, "stable_charges": [1, 0], "transition_levels": [{"charges": "+1/0", "rests_on": "a hydrogen-like model with r²SCAN's band mass", "above_valence_band_eV": 1.9, "below_conduction_band_eV": 0.06, "kind": "shallow donor"}]}}}, "agreement": "The functionals r²SCAN, HSE06 and DD-RSH-CAM agree that this defect can turn positive (a donor level), and that it is stable at a charge of +1 and 0. A level counts here however deep it is, and needn't dope the crystal. The one level that can be compared is (+1/0): r²SCAN, HSE06 and DD-RSH-CAM make it shallow by the same hydrogen-like model, and differ by under 1% of the gap. These results aren't independent: the hybrids start from r²SCAN's structures and spins, or from each other's, and try no other charge, and r²SCAN takes HSE06's band edges.", "formation_energy_from_the_elements_in_mid_gap": {"about": "The guest comes from its element at 0 K, and any atom that it replaces returns to its own, so no compound limits their chemical potentials. The Fermi level is in the middle of HSE06's gap, and each method has its own lowest charge there. The elements have r²SCAN's structures and magnetic orders in each method, but for weak moments and moves worth under 0.05 eV, and any change that r²SCAN found in a larger supercell is added in each. Unless it's noted otherwise, the r²SCAN and rev-vdW-DF2 values are VASP's, shifted by our DFT code's difference from it on single points in r²SCAN. The HSE06 value comes from the same code and supercells as its levels, with no dispersion forces. The rev-vdW-DF2 value comes from single points in VASP on r²SCAN's structures and spins, at each charge within 0.5 eV of the lowest in r²SCAN. HSE06's and rev-vdW-DF2's formation energies haven't been checked against measurements.", "r²SCAN": {"program": "VASP, shifted towards our DFT code", "charge": 1, "energy_eV": 8.03}, "HSE06": {"program": "our DFT code", "charge": 1, "energy_eV": 7.99, "by_charge_with_fermi_level_at_valence_band_top_eV": {"+1": 7.01}}, "rev-vdW-DF2": {"program": "VASP, shifted towards our DFT code", "charge": 1, "energy_eV": 7.88}, "agreement": {"on_the_sign": "they agree", "spread_eV": 0.15, "spread_as_percent_of_the_mean_size": 2}}, "explaining_quantities": {"about": "These are for the first supercell, and the charges that came out stable, except those whose energy is only an estimate. Each functional relaxes from the last one's structure, and stops once it's predicted to gain under 8 meV more (16 in r²SCAN, after its first step), so distances may be a few hundredths of an Å off its own minimum, or still the last one's. One k-point can split bonds that should be equal, by as much as 6% for a soft centre in a narrow gap, and so a splitting of that size doesn't show a real distortion. A guest's move off its site may be false too. Orbitals are Kohn–Sham ones at the supercell's one k-point, which misses the band edges, and count from that functional's own valence-band top with no correction for the cell's charge, so they aren't transition levels. The nearest atoms needn't all be bonded.", "host_band_edges_on_r²SCAN's_structure_with_the_mean_potentials_aligned": {"r²SCAN": {"valence_band_top_eV": 0.0, "conduction_band_bottom_eV": 1.44}, "HSE06": {"valence_band_top_eV": -0.38, "conduction_band_bottom_eV": 1.58}}, "host_static_permittivity_in_r²SCAN_principal_values": [8.8, 8.8, 8.8], "r²SCAN": {"moments_and_shares": "within VASP's atomic spheres", "by_charge": {"+1": {"no_atom_moved_in_this_functional": true, "nearest_atoms_Å": {"B": [2.09, 2.1, 2.14, 2.15], "P": [2.34, 2.4, 2.42, 2.42, 2.42, 2.5]}, "largest_move_of_a_host_atom_Å": 0.2, "the_cell's_moment_μB": 0, "highest_filled_orbital": {"eV": -0.32, "percent_on_the_guest": 4}, "lowest_empty_orbital": {"eV": 1.92, "percent_on_the_guest": 6}}}}, "HSE06": {"moments_and_shares": "Hirshfeld's and Voronoi's, in our DFT code", "by_charge": {"+1": {"no_atom_moved_in_this_functional": true, "nearest_atoms_Å": {"B": [2.09, 2.1, 2.14, 2.15], "P": [2.34, 2.4, 2.42, 2.42, 2.42, 2.5]}, "largest_move_of_a_host_atom_Å": 0.2, "the_cell's_moment_μB": 0, "highest_filled_orbital": {"eV": -0.41, "percent_on_the_guest": 3}, "lowest_empty_orbital": {"eV": 2.47, "percent_on_the_guest": 1}}}}, "DD-RSH-CAM": {"moments_and_shares": "Hirshfeld's and Voronoi's, in our DFT code", "by_charge": {"+1": {"no_atom_moved_in_this_functional": true, "nearest_atoms_Å": {"B": [2.09, 2.1, 2.14, 2.15], "P": [2.34, 2.4, 2.42, 2.42, 2.42, 2.5]}, "largest_move_of_a_host_atom_Å": 0.2, "the_cell's_moment_μB": 0, "highest_filled_orbital": {"eV": -0.41, "percent_on_the_guest": 2}, "lowest_empty_orbital": {"eV": 2.45, "percent_on_the_guest": 1}}}}}, "structure": {"host": {"relaxed_in": "r²SCAN", "relaxed_by": "our DFT code", "cell": {"a": 4.536}, "sites": [["B", "4a", 0, 0, 0], ["P", "4c", 0.25, 0.25, 0.25]], "starting_structure": "a measured one from the Crystallography Open Database"}, "defect_in_r²SCAN": {"supercell_vectors_Å": [[-6.804, 0.0, 6.804], [0.0, 6.804, 6.804], [-6.804, 6.804, 0.0]], "the_16_nearest_atoms_from_the_guest_by_charge_Å": {"+1": [["B", 1.25, -1.27, -1.1], ["B", -1.27, 1.26, -1.09], ["B", 1.17, 1.2, 1.34], ["B", -1.2, -1.19, 1.33], ["P", -0.01, 0.0, -2.34], ["P", 2.4, -0.04, 0.09], ["P", -0.05, 2.42, 0.1], ["P", 0.02, -2.42, 0.09], ["P", -2.42, 0.03, 0.1], ["P", -0.02, 0.0, 2.5], ["B", 1.14, 1.15, -3.33], ["B", -1.17, -1.15, -3.33], ["B", 3.41, 1.14, -1.04], ["B", 1.13, 3.43, -1.04], ["B", -1.16, -3.43, -1.04], ["B", -3.44, -1.14, -1.04]]}}}, "notes": {"on all the methods": ["Charges from +3 to −1 were calculated, in a supercell of 54 atoms whose images lie 9.6 Å apart. There, at one mean-value k-point, away from Γ, VASP relaxed 29 defect structures with PBEsol, and then, with r²SCAN, the best at each charge that the defect held. A relaxation stops, often at its first step in the second functional, once it is predicted to gain under 4 meV more in the first or 8 meV in the second (16 after its first step), and that gain is counted. One that runs out of steps may have up to 50 meV left. The size correction (after Kumagai and Oba) uses a static permittivity of 8.8. Of the structures in PBEsol, 16 began from random places, at a charge of +1. An earlier best structure at each such charge was also relaxed further in PBEsol, towards a tolerance of 0.2 meV. Where PBEsol left other forms near the best there, the lowest few were relaxed in r²SCAN too. That stage found no clearly lower state that is counted.", "At a charge of +1, it has 4 B at 2.09 to 2.15 Å and 6 P at 2.34 to 2.50 Å.", "Only its likeliest places and some random ones were calculated, so a lower one may have been missed.", "A guest that takes a host atom's site, and leaves that atom between the others, can count as this defect too, but the search often misses such forms. The values aren't compared with those of the two as separate defects, which may cost less.", "Only the nearest neighbours are listed, so longer bonds may be left out.", "Every value leaves out spin–orbit coupling, which in r²SCAN hardly changes the host's gap.", "The host was relaxed with its symmetry kept. On a coarser k-mesh that both codes took, VASP's gap with the supercell's PAW files differs from our DFT code's in HSE06 by −0.009 eV (−0.5%), and in DD-RSH-CAM by +0.012 eV (+0.6%).", "DD-RSH-CAM's share of exact exchange comes from the electronic permittivity in r²SCAN, and wasn't made self-consistent. Fitted to the screening in the random-phase approximation on r²SCAN's bands, its inverse range is 1.42 Å⁻¹.", "The search can still miss a lower structure. In 91 settled defects of a random sample, twelve further random starting structures at each charge that they held lowered the least energy at some Fermi level by over 0.1 eV in 11, in r²SCAN's first supercell. The median of those falls was 0.4 eV (17% of the gap), and the largest 1.9 eV. Counting unstable charges too, 27 of 424 states fell by over 0.1 eV. This record's search had one more round than was tested there, and how often that still misses a structure wasn't measured.", "To scale any error here, 0.1 eV is 5.1% of this crystal's gap in HSE06. The tests and other runs of ours that the methods' notes cite mostly used earlier builds of the programs."], "on r²SCAN": ["Aligned by the mean electrostatic potential, HSE06's valence-band top lies 0.38 eV below r²SCAN's, and its conduction-band bottom 0.14 eV above r²SCAN's, whose gap is 1.44 eV with the supercell's settings. Unless it is said below, a deep level stays put while those edges move, so its depth changes by that edge's shift.", "With r²SCAN, VASP also relaxed the states that are stable or nearly so in a larger supercell, of 128 atoms whose images lie 12.8 Å apart, and corrected them likewise. That changed their energies by −0.14 eV at +1. In that cell they and the perfect crystal were last relaxed with four k-points in place of one, which by itself changed their energies by up to 0.01 eV. The results include those changes, while the structures are the first cell's. Any other charge takes the change of the nearest one that was repeated. Counting from the valence-band top, the first cell alone gave (+1/0) shallow, about 0.055 eV from the conduction-band bottom by a hydrogen-like model. A still larger cell might move the formation energy by up to as much again, either way.", "The level (+1/0) is shallow: no deeper state of its electron was found by a search that began in PBEsol, and a hydrogen-like model with a calculated band mass of 0.31 free-electron masses binds it by roughly 0.055 eV.", "Where Ag has a partly filled d or f shell, its levels are less sure, since r²SCAN misplaces such a shell.", "The chemical potentials rest on energies at 0 K in r²SCAN, by our DFT code, of the elements, the host and any competing phases, each relaxed within its symmetry and searched for lower magnetic states in small cells. Those phases were picked from lists of known and predicted crystals by earlier calculations and learned potentials' estimates, so one may have been missed. Unmeasured cells that seem to be only the host with a little of the guest weren't counted."], "on HSE06": ["Our DFT code then relaxed the perfect cell and two of the defect's structures in HSE06, on the same lattice. The perfect cell's atoms hardly moved. The valence-band top is the perfect cell's highest level, moved by HSE06's step from its k-point to the true top, and the gap of 2.0 eV is HSE06's by our DFT code.", "At each structure's end our DFT code searched for a lower electronic state, with the net spin free. The atoms were held in that search, so it can miss a state that is lower only once they have moved. For the states that count it found none more than 0.03 eV lower.", "With r²SCAN, VASP also relaxed the states that are stable or nearly so in a larger supercell, of 128 atoms whose images lie 12.8 Å apart, and corrected them likewise. That changed their energies by −0.14 eV at +1. In that cell they and the perfect crystal were last relaxed with four k-points in place of one, which by itself changed their energies by up to 0.01 eV. HSE06 wasn't run in that cell, and its energies at those charges are given the same changes. Any other charge takes the change of the nearest one that was repeated.", "As the Fermi level rises through the gap, the defect's charge goes from +1 to 0. (+1/0) is shallow: no deeper state of its electron was found, and a hydrogen-like model with a calculated band mass of 0.31 free-electron masses binds it by roughly 0.055 eV. No negative state was found to be stable in the gap.", "Counting from the valence-band top, the study from r²SCAN's energies, in the same gap, has (+1/0) shallow, about 0.055 eV from the conduction-band bottom by a hydrogen-like model.", "In HSE06 some of the charge is in a band at a charge of 0, so that state is left out.", "The defect's own relaxation in HSE06 gained 0.00 eV at +1.", "Where Ag has a partly filled d or f shell, its levels are less sure, since its starting structures and spins come from semilocal functionals, and a hybrid too can misplace such a shell.", "These further numbers aren't settled. A state at a charge of 0 isn't counted, since some of the charge is in a band. If it is counted, then by HSE06's own states, at +1 and 0, (+1/0) lies 0.12 eV inside the conduction band. The energy of so spread an electron depends on the cell. At its one k-point, the perfect crystal's lowest empty level lies 0.60 eV above the conduction-band bottom, and the electron gains up to 0.21 eV by exchange with itself.", "A shallow level's depth isn't the hybrid's own, since the model takes the mass and permittivity that the study in r²SCAN used."], "on DD-RSH-CAM": ["Our DFT code then relaxed the perfect cell and two of the defect's structures in DD-RSH-CAM, on the same lattice. The perfect cell's atoms hardly moved. The valence-band top is the perfect cell's highest level, moved by DD-RSH-CAM's step from its k-point to the true top, and the gap of 2.0 eV is DD-RSH-CAM's by our DFT code. DD-RSH-CAM's share of exact exchange falls from 100% at short range to 11% at long range, which is the inverse of the crystal's electronic permittivity, and is half way between at 0.3 Å.", "At each structure's end our DFT code searched for a lower electronic state, with the net spin free. The atoms were held in that search, so it can miss a state that is lower only once they have moved. For the states that count it found none more than 0.03 eV lower.", "With r²SCAN, VASP also relaxed the states that are stable or nearly so in a larger supercell, of 128 atoms whose images lie 12.8 Å apart, and corrected them likewise. That changed their energies by −0.14 eV at +1. In that cell they and the perfect crystal were last relaxed with four k-points in place of one, which by itself changed their energies by up to 0.01 eV. DD-RSH-CAM wasn't run in that cell, and its energies at those charges are given the same changes. Any other charge takes the change of the nearest one that was repeated.", "As the Fermi level rises through the gap, the defect's charge goes from +1 to 0. (+1/0) is shallow: no deeper state of its electron was found, and a hydrogen-like model with a calculated band mass of 0.31 free-electron masses binds it by roughly 0.055 eV. No negative state was found to be stable in the gap.", "Counting from the valence-band top, the study from r²SCAN's energies, in HSE06's gap of 2.0 eV, has (+1/0) shallow, about 0.055 eV from the conduction-band bottom by a hydrogen-like model.", "In DD-RSH-CAM some of the charge is in a band at a charge of 0, so that state is left out.", "The defect's own relaxation in DD-RSH-CAM gained 0.00 eV at +1.", "Where Ag has a partly filled d or f shell, its levels are less sure, since its starting structures and spins come from semilocal functionals, and a hybrid too can misplace such a shell.", "These further numbers aren't settled. A state at a charge of 0 isn't counted, since some of the charge is in a band. If it is counted, then by DD-RSH-CAM's own states, at +1 and 0, (+1/0) lies 0.03 eV inside the conduction band. The energy of so spread an electron depends on the cell. At its one k-point, the perfect crystal's lowest empty level lies 0.59 eV above the conduction-band bottom, and the electron gains up to 0.25 eV by exchange with itself.", "A shallow level's depth isn't the hybrid's own, since the model takes the mass and permittivity that the study in r²SCAN used."]}, "run_times": ["HSE06 single point, with a search for lower states, in our DFT code (54 atoms): 46 s on 8 vCPUs (AMD EPYC).", "HSE06 relaxation, with a search for lower states, in our DFT code, 3 runs (54 to 55 atoms): 23 to 105 s each on 8 vCPUs (AMD EPYC, Intel Xeon).", "HSE06 band edges of the host in our DFT code (2 atoms): 7 s on 16 vCPUs (AMD EPYC).", "DD-RSH-CAM single point, with a search for lower states, in our DFT code (54 atoms): 90 s on 8 vCPUs (AMD EPYC).", "DD-RSH-CAM relaxation, with a search for lower states, in our DFT code, 3 runs (54 to 55 atoms): 27 to 309 s each on 8 vCPUs (AMD EPYC, Intel Xeon).", "DD-RSH-CAM band edges of the host in our DFT code (2 atoms): 8 s on 16 vCPUs (AMD EPYC).", "HSE06 single point of a reference in our DFT code (1 atoms): 9 s on 8 vCPUs (AMD EPYC).", "r²SCAN single point, with a search for lower states, in our DFT code, 2 runs (54 to 55 atoms): 25 to 28 s each on 8 vCPUs (Intel Xeon).", "r²SCAN single point of a reference in our DFT code (1 atoms): 5 s on 8 vCPUs (AMD EPYC)."]}